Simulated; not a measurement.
{"fragment": "IrH", "formula": "IrH", "face": "IrAl(110)", "about": "Part of a network of reactions for the thermal atomic layer deposition of IrAl on itself. The slab was cut from the crystal at rev-vdW-DF2's lattice (a = 3.006 Å), and is 6.5 Å thick, with its lowest 50% of atoms held and Al and Ir outermost. In rev-vdW-DF2 it had the lowest surface energy, by only 1 to 3%, of 8 endings of 5 low-index faces that aren't polar, each in its smallest cell, at chemical potentials midway between those of the film's equilibria with its two neighbouring solids. In rev-vdW-DF2's tests of this slab with Cl, CO and an adatom, a finer k-mesh than the energies' moved an energy of adsorption by up to 0.04 eV (2.2%), a wider cell (where the site was the same) by 0.02 eV (1.0%), and more held layers by 0.08 eV (4.1%), where the percentages are of those energies' mean size.", "method": "Plane-wave PAW DFT. rev-vdW-DF2 made the structures and vibrations, from starts that learned potentials proposed, and r²SCAN+rVV10, optB88-vdW and RPBE are single points on those structures. optB88-vdW is close kin to rev-vdW-DF2, so their agreement shows little, and RPBE has no dispersion, so it binds large fragments too weakly. A star marks what is adsorbed. Each fragment is alone in its cell on a clean face, where a film that grows is crowded and rough. Energies are electronic, with no zero-point energy unless they say so. The slab is Al32Ir32, with its lowest 32 atoms held, in a cell of 1.02 nm² by 22.5 Å, with a dipole correction. Its k-mesh is 2×2 shifted for structures and 3×3 for energies, which are extrapolated from a Gaussian smearing of 0.2 eV. Each energy had a search for lower electronic states. rev-vdW-DF2's also tested for a magnet, and the other methods have spin only where it found one. Free molecules and solids were relaxed in rev-vdW-DF2 too, in cells and meshes of their own, and each method has one cutoff for them and the slab. Atoms count as bonded within 1.22 times the sum of their covalent radii plus 0.1 Å, and hollows of different stacking aren't told apart. Wavenumbers are with the slab held still, so by the reduced mass the stretch of a bond to one of its atoms is too low, by up to about half where that atom is much the lighter.", "search": "The learned potential PET-MAD relaxed 32 starts, which were made by docking it at random sites. It then tried 16 changes to the lowest. Another learned potential relaxed 48 more starts. DFT relaxed 3 of the proposed structures.", "known_errors": ["Against 9 binding energies of H, O and small molecules on Ru, Rh and Ir, derived from measurements, the mean absolute error was 0.33 eV (29% of the mean size) in rev-vdW-DF2, 0.49 (43%) in r²SCAN+rVV10, 0.33 (29%) in optB88-vdW and 0.29 (25%) in RPBE. In rev-vdW-DF2, all of them were too strong. RPBE's error is mostly that of NH₃ and two alkanes, which it binds too weakly or not at all. In rev-vdW-DF2, 7 differences between them of over 0.2 eV (0.61 on average) were 25% off, and 100% had the right sign. So rev-vdW-DF2 missed our pass mark (0.2 eV and 25%, with differences under 50% off and 85% right in sign). Trends between faces are barely tested. No measured case had a halogen, a precursor or a large ligand, or was on Mo or a compound.", "In all 26 whole reactions that were checked against tabulated enthalpies (of metal halides, carbonyls and RuO₄), all four methods put the way from the gaseous precursor to the film too far uphill, by a mean 1.6 to 1.9 eV a molecule (47% to 57% of the mean size). Their spread doesn't show this error, and how it's shared among the steps is unknown.", "A random 75 early fragments were searched again, about three times as hard and from another seed. In rev-vdW-DF2 that found a state over 0.1 eV lower (3% of a mean formation energy) in 6 of them, by at most 0.8 eV. The larger ones among them had had about 50 to 65 starts on PET-MAD, where later ones have 112."], "formation_energy_eV": {"reaction": "Ir(solid) + 0.5 H2(g) → IrH*", "rev-vdW-DF2": 1.18, "r²SCAN+rVV10": 1.2, "optB88-vdW": 1.07, "RPBE": 1.12, "range": "0.13 eV, 11% of their mean size (0.13 eV without RPBE)", "signs": "agree"}, "in_rev-vdW-DF2": {"bonded": "Ir to 2 Al and 2 Ir", "bonds_to_the_slab_Å": {"Ir1–Al(s)": [2.36, 2.36], "Ir1–Ir(s)": [2.62, 2.62]}, "own_bonds_Å": {"Ir1–H2": 1.62}, "bader_charge_e": -1.09, "bader_charges_e": {"Ir1": -0.95, "H2": -0.14}, "work_function_eV": {"clean": 5.22, "with_it": 5.34}, "d_band_centre_of_the_bonded_atoms_when_clean_eV": -1.69, "largest_move_of_a_slab_atom_Å": 0.35, "wavenumbers_cm-1": "67 116 140 436 491 2047", "poses_and_their_eV_above_it_on_the_structures_mesh": [["Ir to 2 Al and 2 Ir", 0.0], ["Ir to 2 Al and 2 Ir; H to 1 Ir", 0.04], ["Ir to 2 Al and 2 Ir", 0.35]], "structure_Å": "Ir1 0.00 0.00 1.42; H2 -0.01 0.01 3.04; Al(s) 1.07 1.50 -0.05; Al(s) -1.06 -1.51 -0.05; Ir(s) -1.69 1.20 -0.18; Ir(s) 1.70 -1.20 -0.18"}, "run_times": ["a search for a fragment's poses with the learned potential PET-MAD (66 atoms): 112 s on 16 vCPUs (Intel Xeon).", "relaxations with a learned potential, and not DFT (66 atoms): 4 s on one shared H100.", "rev-vdW-DF2 relaxation of a slab, 4 runs (64 to 66 atoms): 18 to 179 s each on 16 vCPUs (AMD EPYC, Intel Xeon).", "rev-vdW-DF2 single point on a slab, with a search for lower electronic states, 3 runs (64 to 66 atoms): 18 to 181 s each on 16 vCPUs (AMD EPYC).", "r²SCAN+rVV10 single point on a slab, with a search for lower electronic states, 2 runs (64 to 66 atoms): 67 to 76 s each on 16 vCPUs (AMD EPYC).", "optB88-vdW single point on a slab, with a search for lower electronic states, 2 runs (64 to 66 atoms): 24 to 57 s each on 16 vCPUs (AMD EPYC, Intel Xeon).", "RPBE single point on a slab, with a search for lower electronic states, 2 runs (64 to 66 atoms): 18 to 28 s each on 16 vCPUs (AMD EPYC).", "rev-vdW-DF2 force constants of an adsorbate by finite differences in the DFT code (66 atoms): 109 s on 16 vCPUs (AMD EPYC)."]}